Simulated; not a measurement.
{"formula": "Mn4SiO4(TeO3)Br2", "space_group": "P2_1/m", "property": "altermagnetism and spin splitting", "method": {"name": "r²SCAN+U+rVV10 (U = 1.7 eV on Mn)", "program": "dft", "known_error": "Its classing of a given order agreed with a second analysis for all 137 antiferromagnets in our tests, so it is as sure as the calculated order and structure."}, "notes": ["These values belong to the calculated collinear order, which may well not be the real one, and another order would have others.", "The values leave out spin–orbit coupling.", "The remaining notes are on the crystal's structure and ground state.", "In our tests on oxides of divalent Mn or Ni, the gap in r²SCAN with a U was mostly too narrow, by up to 1.8 eV.", "r²SCAN+U+rVV10 can choose the wrong magnetic order, or give one to a crystal that really has none."], "caution": "The crystal's structure or ground state is in some doubt; see the notes after the results.", "values": {"is_altermagnet": false, "largest_spin_moment_within_a_sphere_μB": 4.24, "best_other_order_less_best_altermagnet_meV_per_magnetic_atom": -2.3}, "structure": {"cell": {"a": 5.546, "b": 6.452, "c": 12.788, "beta": 93.67}, "sites": [["Mn", "2e", 0.0407, 0.25, 0.3218], ["Mn", "2e", 0.1495, 0.25, 0.8338], ["Mn", "4f", 0.3565, 0.0047, 0.133], ["Si", "2e", 0.8448, 0.25, 0.061], ["O", "2e", 0.1206, 0.25, 0.1143], ["O", "2e", 0.4909, 0.25, 0.7642], ["O", "2e", 0.848, 0.25, 0.9323], ["O", "4f", 0.1048, 0.5475, 0.2726], ["O", "4f", 0.2934, 0.5363, 0.9091], ["Te", "2e", 0.7051, 0.25, 0.652], ["Br", "2e", 0.1545, 0.25, 0.5196], ["Br", "2e", 0.5764, 0.25, 0.3233]], "relaxed_in": "r²SCAN+U+rVV10 (U = 1.7 eV on Mn)", "starting_structure": "a measured one from the Crystallography Open Database"}, "ground_state": {"method": "r²SCAN+U+rVV10", "program": "dft", "energy_above_hull_meV_per_atom": 0, "magnetic_order": "antiferromagnetic"}, "notes_on_the_results": {"notes": ["In the calculated order, spins are opposed in all of the Mn3–Mn3 pairs at 3.17 Å and in half of the Mn2–Mn3 pairs at 3.20 Å. An element's sites are numbered as they come in the structure. The real crystal's pattern can be another.", "It isn't an altermagnet, since a translation takes one spin's atoms to the other's, which makes the two spins' bands the same at every k-point. Of the orders that were searched, the best altermagnet lies 2.3 meV per Mn higher. That compares the best order of each sort on the structure and k-points of the search's rougher runs, and so leaves out what each gains by relaxing.", "The remaining notes are on the crystal's structure and ground state.", "In its magnetic order, a distortion strains the crystal by up to 0.2% and shifts atoms by up to 0.02 Å, which is averaged out in the structure that is given."]}}